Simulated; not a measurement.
{"formula": "GeTaF7", "space_group": "P2_1", "property": "dielectric response", "method": {"name": "r²SCAN perturbation theory for the field, and r²SCAN+rVV10 finite displacements for the vibrations, at 0 K", "program": "dft", "known_error": "In our tests against measurements, in r²SCAN, electronic permittivities under 5, in transition metals' compounds, were typically 10% off (4 crystals), and static ones under 20 were 4% off (85, mostly measured at room temperature)."}, "notes": ["The indices and the reflectance, at normal incidence, hold well below the gap and above the vibrations, and the polarisability is by Clausius and Mossotti's relation. A single permittivity is a mean over directions, and the single index and the reflectance follow from the mean electronic permittivity. The principal indices are listed lowest first, and the birefringence is their spread.", "Tensors have x along a and y in the plane of a and b, and a Born tensor is that of the atom at its site's listed position, with a row for each direction of the field. An element's sites are numbered in the structure's order.", "The listed frequencies are harmonic, at Γ and transverse, with each degenerate set given once. Stability away from Γ wasn't calculated.", "The values leave out spin–orbit coupling.", "The remaining notes are on the crystal's structure and ground state.", "The gap of a halide in r²SCAN+rVV10 is typically 25 to 35% too narrow, by our tests."], "caution": "Some of these results are doubtful; see the notes after them.", "values": {"static_permittivity": 13.4, "electronic_permittivity": 2.78, "ionic_permittivity": 10.6, "refractive_index": 1.67, "principal_refractive_indices": [1.646, 1.656, 1.696], "birefringence": 0.05, "reflectance_below_the_gap": 0.062, "electronic_polarisability_Å3_per_formula_unit": 10.4, "static_permittivity_tensor": [[10.1, 0, 2.7], [0, 12.3, 0], [2.7, 0, 17.7]], "electronic_permittivity_tensor": [[2.75, 0, 0.04], [0, 2.71, 0], [0.04, 0, 2.87]], "born_charges_e": [{"site": "Ge", "mean": 3.1, "tensor": [[3.11, 0.03, 0.07], [0.01, 2.85, -0.01], [0.12, -0.09, 3.35]]}, {"site": "Ta", "mean": 5.53, "tensor": [[5.54, -0.1, 0.24], [0.23, 5.21, -0.05], [0.13, -0.25, 5.85]]}, {"site": "F1", "mean": -1.13, "tensor": [[-1.58, -0.02, 0.69], [-0.04, -0.52, -0.03], [0.74, 0, -1.27]]}, {"site": "F2", "mean": -1.32, "tensor": [[-1.36, 0.43, -0.79], [0.43, -1.23, 0.32], [-0.74, 0.28, -1.38]]}, {"site": "F3", "mean": -1.38, "tensor": [[-0.99, -0.76, -0.28], [-0.94, -2.47, -0.3], [-0.21, -0.19, -0.69]]}, {"site": "F4", "mean": -1.06, "tensor": [[-1.14, -0.68, 0], [-0.63, -1.41, -0.02], [-0.04, -0.07, -0.64]]}, {"site": "F5", "mean": -0.99, "tensor": [[-0.93, 0.54, 0], [0.6, -1.39, -0.02], [-0.05, 0.01, -0.65]]}, {"site": "F6", "mean": -1.39, "tensor": [[-1.14, 0.05, -1.08], [0.13, -0.5, 0.25], [-1.23, 0.16, -2.54]]}, {"site": "F7", "mean": -1.36, "tensor": [[-1.51, 0.12, 1.16], [0.31, -0.54, -0.29], [1.27, -0.15, -2.03]]}], "infrared_active_frequencies_cm-1": [34, 40, 48, 75, 83, 87, 94, 100, 109, 117, 140, 145, 147, 153, 155, 164, 189, 192, 209, 219, 223, 234, 234, 247, 255, 269, 272, 274, 295, 300, 309, 313, 325, 328, 351, 362, 367, 384, 387, 411, 415, 446, 465, 516, 533, 615, 635, 643, 654, 694, 695], "permittivity_that_each_adds": [0.18, 0.37, 0.69, 0.36, 0.18, 0.13, 0.24, 1.24, 0.05, 0.16, 1.34, 0.03, 0.28, 0.0, 0.42, 1.45, 0.43, 0.21, 0.06, 0.31, 0.29, 0.22, 0.11, 0.0, 0.08, 0.02, 0.04, 0.37, 0.01, 0.01, 0.01, 0.02, 0.04, 0.05, 0.0, 0.02, 0.02, 0.08, 0.23, 0.04, 0.12, 0.05, 0.3, 0.1, 0.01, 0.02, 0.07, 0.08, 0.03, 0.0, 0.01], "other_optical_frequencies_cm-1": [], "highest_polar_longitudinal_frequency_cm-1": 708}, "structure": {"cell": {"a": 4.871, "b": 7.359, "c": 6.556, "beta": 93.13}, "sites": [["Ge", "2a", 0.0981, 0, 0.1735], ["Ta", "2a", 0.4568, 0.4606, 0.2991], ["F", "2a", 0.1553, 0.4478, 0.4634], ["F", "2a", 0.1969, 0.6088, 0.137], ["F", "2a", 0.2188, 0.2554, 0.1529], ["F", "2a", 0.306, 0.7593, 0.6815], ["F", "2a", 0.3282, 0.1691, 0.6996], ["F", "2a", 0.3783, 0.9759, 0.403], ["F", "2a", 0.3959, 0.9479, -0.0052]], "relaxed_in": "r²SCAN+rVV10", "starting_structure": "a guess, made by putting other elements into another crystal's structure, and relaxing or resizing it with learned potentials"}, "ground_state": {"method": "r²SCAN+rVV10", "program": "dft", "energy_above_hull_meV_per_atom": 0, "magnetic_order": "none"}, "notes_on_the_results": {"notes": ["Light that passes straight through the layers has indices of 1.646 and 1.692, which differ by 0.045.", "For a field straight across the layers the static permittivity is 10.4. Of the 10.6 that the ions add to the mean permittivity, 1.45 comes from the vibration at 164 cm⁻¹ (kinetic energy 71% F and 24% Ge), 1.34 from that at 140 cm⁻¹ (73% F and 27% Ge) and 1.24 from that at 100 cm⁻¹ (75% F and 21% Ge). The lowest vibration that adds 0.1 or more is at 34 cm⁻¹ (98% F), and adds 0.18. The polar vibrations' mean frequency, weighted by what each adds and taken over inverse squares, is 95 cm⁻¹.", "The lowest optical vibration's kinetic energy is 98% F, and the highest one's 97% F.", "In this method a strain lowers the structure's energy, so it is mechanically unstable, and these values are for it undistorted."]}, "run_times": {"this_property": ["r²SCAN+rVV10 finite-difference Γ-point phonons with their ground state (18 atoms, 45 k-points): 3.1 min on 16 vCPUs (AMD EPYC).", "r²SCAN DFPT permittivity and Born charges with their ground state (18 atoms, 45 k-points, further k-points of its own for the field's response): 13 s on 16 vCPUs (AMD EPYC).", "Together these used 54 vCPU-minutes."]}}